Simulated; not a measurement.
{"formula": "Hf4Ru5Ga", "space_group": "P4/mmm", "property": "electric field gradients and quadrupole couplings", "method": {"name": "r²SCAN", "program": "dft", "known_error": "In our tests on 74 crystals, 83 quadrupole couplings of various elements lay typically 10% from the measured ones, and within 25% four times in five, though small ones can be far off."}, "notes": ["The gradients are for atoms at rest. Vzz is the tensor's principal value of largest size. A coupling is the size of eQVzz/h, for the isotope's tabulated quadrupole moment Q (Stone, IAEA, INDC(NDS)-0833, 2021). A site's number counts its element's sites in the structure's order.", "Spin–orbit coupling is left out, which can move the gradients at and beside Hf. In our tests it moved some heavy elements' by next to nothing, and Bi's in Bi₂Se₃ by over half."], "values": {"sites": {"Hf1": {"Vzz_1e21_V_per_m2": null}, "Hf2": {"Vzz_1e21_V_per_m2": 3.39, "asymmetry": 0.0, "isotope": "177Hf", "quadrupole_coupling_size_MHz": 276, "highest_NQR_line_MHz": 59.2}, "Ru1": {"Vzz_1e21_V_per_m2": null}, "Ru2": {"Vzz_1e21_V_per_m2": null}, "Ru3": {"Vzz_1e21_V_per_m2": -7.89, "asymmetry": 0.0, "isotope": "101Ru", "quadrupole_coupling_size_MHz": 87.8, "highest_NQR_line_MHz": 26.3}, "Ga": {"Vzz_1e21_V_per_m2": -4.17, "asymmetry": 0.0, "Vzz_axis": "along c (towards a neighbouring Hf)", "isotope": "69Ga", "quadrupole_coupling_size_MHz": 17.3, "highest_NQR_line_MHz": 8.63}}}, "structure": {"cell": {"a": 3.209, "c": 15.734}, "sites": [["Hf", "2g", 0, 0, 0.1038], ["Hf", "2g", 0, 0, 0.3113], ["Ru", "1c", 0.5, 0.5, 0], ["Ru", "2h", 0.5, 0.5, 0.2045], ["Ru", "2h", 0.5, 0.5, 0.409], ["Ga", "1b", 0, 0, 0.5]], "relaxed_in": "r²SCAN", "starting_structure": "a calculated one from the Open Quantum Materials Database"}, "ground_state": {"method": "r²SCAN", "program": "dft", "energy_above_hull_meV_per_atom": 7, "magnetic_order": "none"}, "notes_on_the_results": {"notes": ["In 10²¹ V/m², Vzz comes out as +0.82 (asymmetry 0.00) at Hf1, −0.43 (asymmetry 0.00) at Ru1 and +0.31 (asymmetry 0.00) at Ru2. That isn't given as a value, since it changes much with the k-points.", "By Löwdin's projections, Ga's p orbital along the axis of Vzz holds 0.85 electrons, and the two across it 0.71 each on average. These counts move charge from anions to cations, so they compare only between sites with like neighbours, and to about 0.03 electron. In our tests an imbalance of under 0.2 electron followed the gradient poorly.", "At Hf2 and Ru3, a coarser mesh of k-points may change the gradient by up to a quarter, or by 0.04 × 10²¹ V/m² where it is small."]}, "run_times": {"this_property": ["r²SCAN single point with electric field gradients (10 atoms, 2,592 k-points): 22 s on 16 vCPUs (AMD EPYC).", "r²SCAN single point with electric field gradients (10 atoms, 1,176 k-points): 43 s on 4 vCPUs (AMD EPYC).", "r²SCAN single point (10 atoms, 512 k-points): 32 s on 4 vCPUs (AMD EPYC).", "Together these used 11 vCPU-minutes."]}}